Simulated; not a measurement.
{"formula": "La2Cu3AuGa4", "space_group": "P-4m2", "property": "optical response and colour of a metal", "method": {"name": "r²SCAN", "program": "dft", "known_error": "In our tests on 21 metals, its reflectance near 633 nm missed the measured one by 4 percentage points in the median, but by 19 to 28 in copper, TiN and AuAl₂, and in an earlier test by 38 in VN."}, "notes": ["The spectrum is that of independent particles, without local fields or spin–orbit coupling. The free electrons' damping isn't calculated, but taken as 0.1 eV. The transitions between bands are smeared by 0.1 eV, and their lifetimes, which would smooth peaks and dips, are left out.", "A reflectance is a flat surface's at normal incidence, and the colour is that of its mirror reflection in daylight. They and ε are means over polarisations. The film is free-standing and has that mean ε, and the sunlight is AM1.5G. The sphere is far smaller than the wavelength, and a value for a range is a mean over photon energy.", "r²SCAN puts the filled d bands of Cu too high, so any transitions from them begin too low, in a true metal by some tenths of an eV. r²SCAN misplaces the f levels of La, so the transitions from or to them are unreliable.", "The lowest plasmon is taken as the first energy at which ε₁ rises through zero with an ε₂ under 2, or under 5 if that zero is sharp. The strongest peak of energy loss can lie far higher. Over 8 eV ε₁ often grazes zero, so the plasmon can be many eV wide, and another zero could have counted. Its energy hasn't been tested against measurement."], "values": {"unscreened_plasma_energy_of_free_electrons_eV": 4.91, "least_unscreened_plasma_energy_over_polarisations_eV": 4.24, "polarisation_of_plasmon_and_onset": "across c", "lowest_plasmon_eV": 13.03, "interband_onset_eV": null, "reflectance_percent": {"450 nm": 50, "550 nm": 55, "633 nm": 60, "650 nm": 60}, "permittivity_at_633_nm": {"ε1": -5.9, "ε2": 17}, "interband_ε2": {"0.5 eV": 72, "0.75 eV": 40, "1 eV": 27, "1.25 eV": 21, "1.5 eV": 20, "2 eV": 16, "3 eV": 7.6, "5 eV": 8.9}, "plasmonic_quality_−ε1/ε2_at_633_nm": 0.36, "colour_CIELAB": {"L*": 79, "a*": 1, "b*": 6, "C*": 6}, "sunlight_absorbed_by_an_opaque_piece_percent": 37, "daylight_through_a_10_nm_film_percent": 31, "width_of_hyperbolic_range_eV": 0.0, "absorption_of_a_small_sphere_in_water_um2_per_um3": {"400 to 700 nm": 24, "700 to 1350 nm": 5.5}, "mean_interband_ε2_from_800_to_2500_nm": 32}, "structure": {"cell": {"a": 4.308, "c": 10.195}, "sites": [["La", "2g", 0, 0.5, 0.2536], ["Cu", "1a", 0, 0, 0], ["Cu", "2g", 0, 0.5, 0.6239], ["Au", "1b", 0.5, 0.5, 0], ["Ga", "1c", 0.5, 0.5, 0.5], ["Ga", "1d", 0, 0, 0.5], ["Ga", "2g", 0, 0.5, 0.863]], "relaxed_in": "r²SCAN", "starting_structure": "a calculated one from the Alexandria database"}, "ground_state": {"method": "r²SCAN", "program": "dft", "energy_above_hull_meV_per_atom": 35, "magnetic_order": "none"}, "notes_on_the_results": {"notes": ["The free electrons' plasma energy is 4.91 eV (5.2 across c and 4.2 along c). The plasmon is given for light polarised across c, where the crystal conducts best. That polarisation's ε₁ first rises through zero at 3.24 eV, but with an ε₂ of 5.9 that is too damped to count as a plasmon. The lowest zero that is sharp, or has little loss, is the plasmon at 13.03 eV.", "Up to 8 eV, the mean ε₂ of the transitions between bands has a local peak of 11 at 4.2 eV. For light polarised across c, the ε₂ of the transitions between bands is already over 1 at 0.3 eV, the lowest energy that is looked at, so no onset is given. A clear window, in which it stays under 1 just above the plasmon, is looked for only where the plasmon lies under 5 eV.", "At 633 nm, depending on the polarisation, it reflects 61% across c and 57% along c, a contrast of 4 points.", "Between 0.5 and 5 eV, a small sphere of it in water absorbs with its most prominent peak at 3.10 eV, where its cross-section for each volume is 45 μm² per μm³ and ε is −2.1 + 6.0i for the polarisation that absorbs most. By 5 eV that cross-section has risen further, to 56. The sphere's plasmon needs ε₁ near −3.5 and a small ε₂.", "From 2.28 eV to 3.23 eV, ε₁ is negative for one polarisation and positive for another, and that is the widest of several such stretches. But to count as hyperbolic it has to be larger in size than ε₂ in both, and no such range is 0.05 eV wide. Within that stretch it comes nearest at 3.16 eV, where ε is −1.1 + 5.8i across c and 1.7 + 9.1i along c."]}, "run_times": {"this_property": ["r²SCAN single point with independent-particle optics (10 atoms, 294 k-points, 147-point k-mesh for the optics, 158 bands, k·p interpolation between the k-points): 2.1 min on 4 vCPUs (AMD EPYC)."]}}